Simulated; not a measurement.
{"formula": "CaCoNpO6", "space_group": "P-31c", "property": "relaxed structure and formation energy", "method": {"name": "r²SCAN+U (U = 2.3 eV on Co)", "program": "dft", "known_error": "On oxides and halides with a U in our tests, it missed measured formation enthalpies by 0.03 eV per atom and volumes by 1% on average."}, "notes": ["A learned potential took the relaxation's first steps, and DFT finished it. No distortion of lower symmetry was looked for, except any that an order of spins or orbitals brings, so the crystal may be unstable against one.", "The values with spin–orbit coupling rest on a further run, with no atom moved. All the others leave it out. With Pa to Cm we haven't tested the coupling's effect on the formation energy against measurement, and it can differ much between functionals and between programs.", "The hull is built from a list of measured and predicted phases of these elements, in the same method. Most of those were relaxed by a learned potential and then loosely by DFT, which in a few left the potential's cell as it was.", "The energies of the metals with a U, and of O₂, F₂ and Cl₂, each have a shift that is fitted to measured formation enthalpies.", "The formation energy is relative to fcc Ca, Co's fitted energy, α-Np and O₂'s fitted energy.", "Our list of phases has no other structure of this formula, so none was compared.", "Neptunium has no stable isotope, so this crystal is radioactive.", "In a compound of low-spin Fe, Co or Ni without moments, the gap in r²SCAN+U can be too wide as well as too narrow.", "With spin–orbit coupling a gap in r²SCAN+U is usually too narrow, so it needn't be nearer the real one than the gap without."], "structure": {"cell": {"a": 5.131, "c": 10.154}, "sites": [["Ca", "2b", 0, 0, 0], ["Co", "2c", "1/3", "2/3", 0.25], ["Np", "2d", "2/3", "1/3", 0.25], ["O", "12i", 0.0151, 0.3684, 0.1445]], "relaxed_in": "r²SCAN+U (U = 2.3 eV on Co)", "before_relaxation": {"source": "a calculated one from the Alexandria database", "space_group": "P-31c", "cell": {"a": 5.163, "c": 10.32}, "sites": [["Ca", "2b", 0, 0, 0], ["Co", "2c", "1/3", "2/3", 0.25], ["Np", "2d", "2/3", "1/3", 0.25], ["O", "12i", 0.0142, 0.3683, 0.1444]]}}, "values": {"formation_energy_eV_per_atom": -2.491, "energy_above_hull_meV_per_atom": 83, "band_gap_eV": 0.83, "gap_is_direct": true, "least_direct_gap_eV": 0.83, "density_g_per_cm3": 6.2, "volume_Å3_per_atom": 12.86, "magnetic_order": "none", "list_of_orders": [{"order": "no moments", "energy_meV_per_magnetic_atom": 0}, {"order": "parallel spins (2.9 μB on Co)", "energy_meV_per_magnetic_atom": 800}], "formation_energy_with_spin_orbit_eV_per_atom": -2.537, "band_gap_with_spin_orbit_eV": 0.59, "least_direct_gap_with_spin_orbit_eV": 0.59, "dimensions_of_bonding": 3, "is_polar": false, "nearest_neighbours_Å": {"Co–O": 1.91, "Np–O": 2.01, "Ca–O": 2.36}, "neighbours": {"Ca": "6 O at 2.36 Å [CaO₆ octahedron, angles 86 to 94°]", "Co": "6 O at 1.91 Å [CoO₆ octahedron, angles 85 to 92°]", "Np": "6 O at 2.01 Å [NpO₆ octahedron, angles 79 to 94°]", "O": "1 Co at 1.91 Å, 1 Np at 2.01 Å and 1 Ca at 2.36 Å"}, "shortest_distances_of_other_pairs_Å": {"Co–Np": 2.96, "Ca–Co": 3.9, "Ca–Np": 3.9}, "lowest_mixture_of_other_formulas": [{"formula": "CaNpO4", "space_group": "P2_1/c", "share_of_atoms": 0.667, "formation_energy_eV_per_atom": -3.351, "structure_is_from": "Alexandria"}, {"formula": "Co3O4", "space_group": "Fd-3m", "share_of_atoms": 0.259, "formation_energy_eV_per_atom": -1.309, "structure_is_from": "the Materials Project"}, {"formula": "O2", "share_of_atoms": 0.074}], "energy_above_that_mixture_meV_per_atom": 83}, "notes_on_the_results": {"notes": ["Through its 6 O, Ca shares corners with 6 Co and 6 Np. Through its 6 O, Co shares edges with 3 Np, and corners with 6 Ca. Through its 6 O, Np shares edges with 3 Co, and corners with 6 Ca.", "This is the lowest state found from seven collinear starts. The list's distances and energies, per Co, are from rougher runs with fewer k-points, on the structure relaxed from parallel spins. With the two compared states relaxed and with the full k-points, this state lies 381 meV per Co below parallel spins.", "Occupations of the d shells' natural orbitals, out of 1 for each spin, with U = 2.3 eV on Co: Co, 0.99 × 2, 0.98, 0.34 × 2 in both spins.", "The band gap is direct, at Γ."]}, "run_times": {"relaxation_and_ground_state": ["The learned potential PET-OMat, first guess at the structure, which DFT may not use (18 atoms): 8 s on 4 vCPUs (Intel Xeon).", "r²SCAN+U single point, 6 runs (18 atoms): from 17 s (108 k-points, light settings) to 35 s (48 k-points, spin-polarised) on 4 vCPUs, summing to 2.7 min.", "r²SCAN+U single point, 11 runs (spin-polarised): from 17 s (18 atoms, 196 k-points) to 1.8 min (36 atoms, 90 k-points) on 16 vCPUs (AMD EPYC), summing to 6.7 min.", "r²SCAN+U relaxation, 6 runs: from 22 s (18 atoms, 75 k-points, spin-polarised, 2 steps) to 15 min (36 atoms, 32 k-points, spin-polarised, 18 steps) on 16 vCPUs, summing to 19 min.", "r²SCAN+U search for the lowest filling of the orbitals (18 atoms, 12 k-points, spin-polarised, light settings): 8.9 min on 4 vCPUs (AMD EPYC).", "r²SCAN+U single point with band energies (18 atoms, 256 k-points, bands at 72 k-points): 17 s on 16 vCPUs (AMD EPYC).", "r²SCAN+U single point with band energies (18 atoms, 256 k-points, bands at 3 k-points): 40 s on 4 vCPUs (Intel Xeon).", "r²SCAN+U+SOC single point with band energies, 2 runs (18 atoms, 75 k-points): 42 s (bands at 9 k-points) and 2.1 min (with a search for the band edges over many further k-points) on 16 vCPUs (AMD EPYC).", "Together these used 8.6 vCPU-hours."]}}